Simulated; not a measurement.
{"formula": "Mg3Zn4Al2", "space_group": "C2/m", "property": "Bader charges", "method": {"name": "r²SCAN, with Bader's analysis of the density", "program": "our DFT code", "known_error": "In our tests on over 100 crystals, our DFT code's and VASP's mean charges of an element differed by 0.01 e in the median, and by about 0.3 e at most, in perchlorates, where our DFT code's match a calculation with all the electrons."}, "notes": ["Sites are numbered by element in the order of the structure's list, and are given only where an element's atoms differ by 0.05 e or more.", "A Bader charge is not an oxidation state: in a salt it's usually smaller, and in an alloy it also counts how the atoms share the space.", "Our own script averages the atoms' charges, and gives any maximum of the density on a bond between two like atoms of a non-metal or metalloid to those atoms.", "Electrons between the atoms, as in an electride, count as an atom's unless the density has a maximum there."], "structure": {"cell": {"a": 9.787, "b": 4.363, "c": 8.276, "beta": 118.13}, "sites": [["Mg", "2a", 0, 0, 0], ["Mg", "4i", 0.3365, 0, 0.3264], ["Zn", "4i", 0.0767, 0, 0.4127], ["Zn", "4i", 0.298, 0, 0.9674], ["Al", "4i", 0.388, 0, 0.7234]], "relaxed_in": "r²SCAN", "starting_structure": "a calculated one from the Alexandria database"}, "values": {"mean_charges_e": {"Mg": 1.57, "Zn": -1.18, "Al": -0.01}, "charges_of_unlike_sites_e": {"Zn1": -1.27, "Zn2": -1.08}, "mean_basin_volumes_Å3": {"Mg": 6.4, "Zn": 24.3, "Al": 19.6}}, "ground_state": {"method": "r²SCAN", "program": "our DFT code", "energy_above_hull_meV_per_atom": 69, "magnetic_order": "none"}, "run_times": {"this_property": ["Our DFT code, r²SCAN single point with Bader charges (9 atoms, 576 k-points): 14 s on 16 vCPUs (AMD EPYC)."]}}